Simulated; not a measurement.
{"title": "Mg(C₅H₅)₂(g) + NH₂* → NH(MgC₅H₅)* + C₅H₆(g), at a surface In atom on otherwise H-covered InN(0001)", "sort": "exchange with a surface group", "process": "epitaxy on InN from the vapour, or its doping, pretreatment or contamination", "equation": "Mg(C₅H₅)₂(g) + NH₂* → NH(MgC₅H₅)* + C₅H₆(g)", "surface": "H-covered InN(0001): the face that ends in In. Three top atoms in four bear H, except at the reacting site. The site is two neighbouring top atoms (In and In), of which the first bears NH₂ and the second H. The step takes place at the first of those two atoms. In the equation, * marks a group on the surface.", "molecules": ["magnesocene"], "series": [{"series": "exchange with a surface group, as the reaction changes (crystal: InN; face: (0001); cover of the other sites: H; other atom's group: H; at a surface In atom, with one top atom in four uncovered)", "what_changes": "the reaction", "here": "Mg(C₅H₅)₂(g) + NH₂* → NH(MgC₅H₅)* + C₅H₆(g)"}, {"series": "exchange with a surface group, as the crystal changes (reaction: Mg(C₅H₅)₂(g) + NH₂* → NH(MgC₅H₅)* + C₅H₆(g); face: (0001); cover of the other sites: H; other atom's group: H)", "what_changes": "the crystal", "here": "InN, at a surface In atom, with one top atom in four uncovered"}], "method": {"slab": "The slab has 8 atomic layers, and was built at the bulk's r²SCAN+rVV10 lattice constants. Its lowest two layers are held, as is the underside's ending of H on three dangling bonds in four and BF₃ on the fourth. The top's reconstruction and cover were chosen, and weren't tested against others. For this record DFT relaxed all but the 45 held atoms of the slab's 128 (In₄₈B₃N₄₉H₁₉F₉), in a periodic cell of 12.25 by 12.25 Å at 120° (1.30 nm²) that is 32.5 Å high.", "dft": "Plane-wave PAW DFT in our DFT code, with a cutoff of 570 eV (around which the plane waves fade out), a 2×2 mesh of k-points shifted from Γ by 0.5 and 0.5 of a step, Gaussian smearing of 0.02 eV and a dipole correction. Each gas is one molecule in a box, at the same cutoff. Structures were converged on r²SCAN+rVV10's own forces, to 0.03 eV/Å unless a doubt says otherwise, by our optimiser, in which a learned potential only chooses the next point. Each energy is then a single point with a search for lower electronic states, magnetic ones included. The values in HSE06-D3(BJ), rev-vdW-DF2 and RPBE are such single points on r²SCAN+rVV10's structures, and not those methods' own minima or saddles. RPBE has no dispersion term, so can put a state that dispersion binds, as it does a large adsorbed molecule, far too high.", "search": "Paths were searched with the potential PET-MAD (PET-MAD-S 1.6, learned from r²SCAN without spin), with D3(BJ) added. From 2 choices of reacting atoms it relaxed 336 poses with the bonds half made, tried to climb from 49 of them to saddles, and drove the bonds from 30 other starts, and found 20 paths, repeats included. 5 of the lowest paths were then tried in DFT. The record gives one that runs downhill from the gas if there is one, and otherwise the lowest, preferring those without side reactions. Each saddle has a negative curvature in DFT, and was followed down on both sides. A lower path, or another reaction altogether, may exist. Any barrier between the gas and the path's start wasn't searched for in DFT.", "zero_point_terms": "They are harmonic, from the vibrations of 16 atoms at and around the reacting bonds, with all the others held. Each is for r²SCAN+rVV10's own states, and needn't suit a method whose value is between others. None is given for a value whose free molecule isn't wholly among those atoms.", "warnings": "The optimiser's points go through the program's interface for dynamics, which can warn of a trajectory's energy whenever the search jumps to an unrelated structure. A real change of electronic state at a given structure shows against its single point, and is then listed as a doubt."}, "known_errors": ["This sort of step hasn't been checked against measurements. Where 17 of our saddles' energies from the gas were set against experiments, mostly for small molecules on silicon and metals, r²SCAN+rVV10 was off by 0.38 eV on average (70% of their mean size), and too low in 16. On the same structures the error was 0.30 eV (55%) in rev-vdW-DF2, 0.28 eV (51%) in RPBE.", "In 94 random steps of this kind, a second search with two to four times the tries found a path more than 0.1 eV lower, or one with no barrier, in 6, where barriers averaged 1.0 eV. Six slower ones hadn't ended, and neither search can find a mechanism that wasn't among its routes.", "On our structures, mostly of non-metals, VASP's single points repeated 133 of r²SCAN+rVV10's barriers to 0.008 eV on average (1% of their mean size), and 159 reaction energies to 0.012 eV (1%). A finer k-mesh moved such values by under 0.01 eV on average (under 1%), and by 0.17 eV at most.", "Energies are electronic ones, extrapolated to no smearing, with no zero-point, thermal or entropy terms and no spin–orbit coupling. They hold for this slab and coverage, and the slab's size wasn't varied for this case."], "doubts": ["Some of these results are doubtful; see the notes after them."], "reacting_bonds": {"site_and_mechanism": "the two bonds swap partners", "bonds_to_form": ["Mg129–N126", "C130–H128"], "bonds_to_break": ["Mg129–C130", "N126–H128"], "bonds_free_to_break_or_stay": ["Mg129–C131", "Mg129–C132", "Mg129–C133", "Mg129–C134"]}, "outcome": "One saddle was found on the path. The path's largest rise is from the path's start to the products apart.", "values": [{"quantity": "barrier", "definition": "The energy of the saddle less that of the path's start.", "eV": null, "withheld_because": ["In the path's start, Mg129–C140, Mg129–C141, Mg129–C143 and Mg129–C144 parted, so that isn't a state of the whole gas."]}, {"quantity": "saddle's energy from the gas", "definition": "The energy of the saddle less that of the reactants apart. It's negative where the saddle lies below the gas's level.", "eV": {"r²SCAN+rVV10": 0.33, "HSE06-D3(BJ)": 0.11, "rev-vdW-DF2": 0.34, "RPBE": 1.55}, "agreement": "The slab's 3 methods with dispersion agree on the sign, and span 0.23 eV, or 70% of r²SCAN+rVV10's value. RPBE, without dispersion, has the same sign as r²SCAN+rVV10."}, {"quantity": "reverse barrier", "definition": "The energy of the saddle less that of the path's end.", "eV": {"r²SCAN+rVV10": 0.06, "HSE06-D3(BJ)": 0.09, "rev-vdW-DF2": 0.06, "RPBE": 0.14}, "agreement": "The slab's 3 methods with dispersion span 0.03 eV.", "zero_point_term_to_add_eV": {"r²SCAN+rVV10": -0.07}}, {"quantity": "largest rise", "definition": "Each method's own largest rise from one state to a later one, between the reactants and the products, among the states that it calculated. In r²SCAN+rVV10 it's from the path's start to the products apart.", "eV": null, "withheld_because": ["In the path's start, Mg129–C140, Mg129–C141, Mg129–C143 and Mg129–C144 parted, so that isn't a state of the whole gas."]}, {"quantity": "adsorption energy", "definition": "The energy of the path's start less that of the reactants apart. In that state a ligand has largely left its centre, so the gas isn't merely adsorbed. Only places near the reacting sites were searched.", "eV": null, "withheld_because": ["In the path's start, Mg129–C140, Mg129–C141, Mg129–C143 and Mg129–C144 parted, so that isn't a state of the whole gas."]}, {"quantity": "reaction energy", "definition": "The energy of the products apart less that of the reactants apart. It's negative where the step releases energy. The surface after was relaxed from this path's end, and may not be in its lowest form.", "eV": {"r²SCAN+rVV10": 0.97, "HSE06-D3(BJ)": 0.76, "rev-vdW-DF2": 0.87, "RPBE": 1.39}, "agreement": "The slab's 3 methods with dispersion agree on the sign, and span 0.21 eV, or 22% of r²SCAN+rVV10's value. RPBE, without dispersion, has the same sign as r²SCAN+rVV10."}, {"quantity": "reaction energy to the lowest product found", "definition": "The same equation's energy, to the lowest product of a separate search over sites and conformers, which a learned potential proposed and DFT relaxed. No path to that product was calculated. This case's series take this value. In it N126 is bonded to H127, Mg129, In6 and In1; Mg129 is bonded to H125, N126, C140, C143, C144, C142 and C141.", "eV": {"r²SCAN+rVV10": 0.28, "HSE06-D3(BJ)": 0.13, "rev-vdW-DF2": 0.18, "RPBE": 0.35}, "agreement": "The slab's 3 methods with dispersion agree on the sign, and span 0.15 eV, or 54% of r²SCAN+rVV10's value. RPBE, without dispersion, has the same sign as r²SCAN+rVV10."}, {"quantity": "reaction energy before anything leaves", "definition": "The energy of the path's end less that of the reactants apart.", "eV": {"r²SCAN+rVV10": 0.27, "HSE06-D3(BJ)": 0.01, "rev-vdW-DF2": 0.27, "RPBE": 1.42}, "agreement": "The slab's 3 methods with dispersion agree on the sign, and span 0.26 eV, or 96% of r²SCAN+rVV10's value. RPBE, without dispersion, has the same sign as r²SCAN+rVV10."}, {"quantity": "desorption energy of what leaves", "definition": "The energy of the products apart less that of the path's end. It includes the surface's relaxation afterwards, and no barrier to it was searched for.", "eV": {"r²SCAN+rVV10": 0.7, "HSE06-D3(BJ)": 0.75, "rev-vdW-DF2": 0.59, "RPBE": -0.03}, "agreement": "The slab's 3 methods with dispersion agree on the sign, and span 0.16 eV, or 23% of r²SCAN+rVV10's value.", "zero_point_term_to_add_eV": {"r²SCAN+rVV10": -0.04}}], "notes": ["No rate is given, since the barrier or the vibrations that were calculated don't support one."], "states": {"about": "All of these are r²SCAN+rVV10's, unless a key names another method. An atom's number is its place in the cell, and a bonded neighbour is any atom within about 1.3 times the sum of the covalent radii, which at a saddle can be a mere contact. Energies count from the surface before the step, with any arriving gas far away. An imaginary wavenumber is from DFT's curvature along a direction that the optimiser's model gave, so its size is a lower limit. Stiff vibrations are the harmonic ones above 1300 cm⁻¹, of the atoms around the reacting bonds alone. A slab's gap and edges are those of the whole thin slab at its k-points, surface states and underside included, so they aren't the material's own. Those points omit Γ, so they can overstate even the slab's gap, and serve only to compare states. Where a molecule has no bound empty level, its LUMO is a state of its box. The dipole is the whole cell's, and is positive where its positive end is on top.", "in_order": [{"state": "the surface before the step", "is": "a minimum", "lengths_Å": {"N126–H128": 1.02}, "stiff_vibrations_per_cm": [1535, 3425, 3518], "bonded_neighbours_Å": {"N126": "H128 1.02, H127 1.02, In6 2.28, In1 2.28", "H128": "N126 1.02"}, "bader_charges_e": {"N126": -1.27, "H128": 0.39}, "gap_eV": {"r²SCAN+rVV10": 1.36, "HSE06-D3(BJ)": 1.98}, "band_edges_from_the_vacuum_eV": {"r²SCAN+rVV10": {"highest_filled": -6.23, "lowest_empty": -4.87}, "HSE06-D3(BJ)": {"highest_filled": -6.67, "lowest_empty": -4.68}}, "dipole_e_Å": 1.06}, {"state": "the arriving gas", "is": "a molecule of MgC₁₀H₁₀", "lengths_Å": {"Mg129–C130": 2.32, "Mg129–C131": 2.32, "Mg129–C132": 2.32, "Mg129–C133": 2.32, "Mg129–C134": 2.32}, "bonded_neighbours_Å": {"Mg129": "10 C at 2.32 to 2.32", "C130": "H135 1.08, C131 1.42, C134 1.42, Mg129 2.32", "C131": "H136 1.08, C130 1.42, C132 1.42, Mg129 2.32", "C132": "H137 1.08, C133 1.42, C131 1.42, Mg129 2.32", "C133": "H138 1.08, C134 1.42, C132 1.42, Mg129 2.32", "C134": "H139 1.08, C133 1.42, C130 1.42, Mg129 2.32"}, "bader_charges_e": {"Mg129": 1.71, "C130": -0.2, "C131": -0.2, "C132": -0.2, "C133": -0.2, "C134": -0.2}, "homo_lumo_gap_eV": {"r²SCAN+rVV10": 5.24, "HSE06-D3(BJ)": 5.38}}, {"state": "the path's start", "is": "a minimum", "lengths_Å": {"Mg129–N126": 2.09, "C130–H128": 3.13, "Mg129–C130": 2.39, "N126–H128": 1.02, "Mg129–C131": 2.45, "Mg129–C132": 2.43, "Mg129–C133": 2.36, "Mg129–C134": 2.33}, "bonded_neighbours_Å": {"N126": "H128 1.02, H127 1.02, Mg129 2.09, In6 2.17", "H128": "N126 1.02", "Mg129": "N126 2.09, H125 2.17, C134 2.33, C133 2.36, C130 2.39, C132 2.43, C131 2.45, C142 2.46", "C130": "H135 1.08, C131 1.41, C134 1.42, Mg129 2.39", "C131": "H136 1.08, C132 1.41, C130 1.41, Mg129 2.45", "C132": "H137 1.08, C131 1.41, C133 1.42, Mg129 2.43", "C133": "H138 1.08, C132 1.42, C134 1.42, Mg129 2.36", "C134": "H139 1.08, C130 1.42, C133 1.42, Mg129 2.33"}, "bader_charges_e": {"N126": -1.39, "H128": 0.36, "Mg129": 1.71, "C130": -0.18, "C131": -0.17, "C132": -0.17, "C133": -0.21, "C134": -0.21, "sum over the atoms from the gas": 0.36}, "gap_eV": {"r²SCAN+rVV10": 0.81, "HSE06-D3(BJ)": 1.37}, "dipole_e_Å": 1.04, "other_bonds_since_the_reactants": "In1–C144 and H125–Mg129 formed, and In1–N126, Mg129–C140, Mg129–C141, Mg129–C143 and Mg129–C144 parted"}, {"state": "the saddle", "is": "a saddle", "energy_eV": 0.33, "lengths_Å": {"Mg129–N126": 1.97, "C130–H128": 1.21, "Mg129–C130": 2.97, "N126–H128": 1.69, "Mg129–C131": 3.26, "Mg129–C132": 2.99, "Mg129–C133": 2.53, "Mg129–C134": 2.57}, "angles_deg": {"C130–Mg129–N126": 67, "H128–N126–Mg129": 82, "C131–Mg129–N126": 74, "C132–Mg129–N126": 97, "C133–Mg129–N126": 115, "C134–Mg129–N126": 94, "Mg129–C130–H128": 51, "N126–H128–C130": 158}, "imaginary_wavenumber_per_cm": 278, "bonded_neighbours_Å": {"N126": "H127 1.02, Mg129 1.97, In6 2.07", "H128": "C130 1.21", "Mg129": "N126 1.97, H125 1.98, C142 2.30, C133 2.53, C134 2.57, C143 2.63", "C130": "H135 1.09, H128 1.21, C131 1.47, C134 1.47", "C131": "H136 1.08, C132 1.36, C130 1.47", "C132": "H137 1.08, C131 1.36, C133 1.45", "C133": "H138 1.08, C134 1.37, C132 1.45, Mg129 2.53", "C134": "H139 1.08, C133 1.37, C130 1.47, Mg129 2.57"}, "bader_charges_e": {"N126": -1.54, "H128": 0.25, "Mg129": 1.69, "C130": -0.13, "C131": -0.04, "C132": -0.08, "C133": -0.19, "C134": -0.15}, "gap_eV": {"r²SCAN+rVV10": 0.92, "HSE06-D3(BJ)": 1.54}, "dipole_e_Å": 1.52, "other_bonds_since_the_reactants": "In1–C144 and H125–Mg129 formed, and In1–N126, Mg129–C140, Mg129–C141 and Mg129–C144 parted"}, {"state": "the path's end", "is": "a minimum", "energy_eV": 0.27, "lengths_Å": {"Mg129–N126": 1.94, "C130–H128": 1.1, "Mg129–C130": 3.19, "N126–H128": 2.42, "Mg129–C131": 3.43, "Mg129–C132": 3.14, "Mg129–C133": 2.64, "Mg129–C134": 2.66}, "bonded_neighbours_Å": {"N126": "H127 1.02, Mg129 1.94, In6 2.06", "H128": "C130 1.10", "Mg129": "N126 1.94, H125 1.96, C142 2.32, C133 2.64, C143 2.64, C134 2.66", "C130": "H135 1.10, H128 1.10, C131 1.49, C134 1.49", "C131": "H136 1.08, C132 1.35, C130 1.49", "C132": "H137 1.08, C131 1.35, C133 1.46", "C133": "H138 1.08, C134 1.36, C132 1.46, Mg129 2.64", "C134": "H139 1.08, C133 1.36, C130 1.49, Mg129 2.66"}, "bader_charges_e": {"N126": -1.59, "H128": 0.12, "Mg129": 1.68, "C130": -0.02, "C131": -0.03, "C132": -0.06, "C133": -0.15, "C134": -0.12}, "gap_eV": {"r²SCAN+rVV10": 0.87, "HSE06-D3(BJ)": 1.54}, "dipole_e_Å": 1.78, "other_bonds_since_the_reactants": "In1–C144 and H125–Mg129 formed, and In1–N126, Mg129–C140, Mg129–C141 and Mg129–C144 parted"}, {"state": "the surface after the step", "is": "a minimum", "lengths_Å": {"Mg129–N126": 1.93}, "stiff_vibrations_per_cm": [3456], "bonded_neighbours_Å": {"N126": "H127 1.02, Mg129 1.93, In6 2.05", "Mg129": "N126 1.93, H125 2.00, C142 2.29, C143 2.38, C141 2.40, C144 2.53, C140 2.56"}, "bader_charges_e": {"N126": -1.59, "Mg129": 1.69}, "gap_eV": {"r²SCAN+rVV10": 0.69, "HSE06-D3(BJ)": 1.35}, "band_edges_from_the_vacuum_eV": {"r²SCAN+rVV10": {"highest_filled": -5.2, "lowest_empty": -4.51}, "HSE06-D3(BJ)": {"highest_filled": -5.7, "lowest_empty": -4.35}}, "dipole_e_Å": 1.32, "other_bonds_since_the_reactants": "In1–C144 and H125–Mg129 formed, and In1–N126 parted"}, {"state": "the leaving gas", "is": "a molecule of C₅H₆", "lengths_Å": {"C130–H128": 1.1}, "bonded_neighbours_Å": {"H128": "C130 1.10", "C130": "H135 1.10, H128 1.10, C134 1.50, C131 1.50", "C131": "H136 1.08, C132 1.35, C130 1.50", "C132": "H137 1.08, C131 1.35, C133 1.46", "C133": "H138 1.08, C134 1.35, C132 1.46", "C134": "H139 1.08, C133 1.35, C130 1.50"}, "bader_charges_e": {"H128": 0.03, "C130": 0.02, "C131": -0.05, "C132": -0.04, "C133": -0.04, "C134": -0.05}, "homo_lumo_gap_eV": {"r²SCAN+rVV10": 4.15, "HSE06-D3(BJ)": 5.0}}]}, "structures": {"about": "Positions in Å of the reacting groups and the atoms that hold them, with the vacuum along +z. The slab is periodic in its plane, so two bonded atoms may be printed a cell apart. The minima and saddles are r²SCAN+rVV10's.", "the path's start": "In1 4.09 -0.01 17.38; In6 4.07 3.52 17.26; H125 1.13 2.04 19.13; N126 4.03 3.38 19.42; H127 4.77 2.72 19.66; H128 4.37 4.26 19.79; Mg129 2.43 2.87 20.67; C130 1.89 5.02 21.55; C131 2.80 4.47 22.47; C132 2.22 3.32 23.04; C133 0.94 3.15 22.46; C134 0.73 4.20 21.54; H135 2.03 5.92 20.97; H136 3.78 4.88 22.72; H137 2.67 2.70 23.80; H138 0.22 2.37 22.71; H139 -0.16 4.38 20.96; C140 5.22 0.18 20.39; C141 4.70 0.87 21.45; C142 3.26 0.68 21.44; C143 2.92 -0.10 20.36; C144 4.14 -0.44 19.64; H145 6.27 0.08 20.16; H146 5.25 1.44 22.18; H147 2.59 0.96 22.24; H148 1.94 -0.50 20.15; H149 4.25 -1.51 19.41", "the saddle": "In1 4.10 0.01 17.36; In6 4.07 3.55 17.33; H125 1.11 1.91 19.11; N126 3.83 3.60 19.39; H127 4.76 3.63 19.80; H128 3.06 4.73 20.40; Mg129 2.61 2.37 20.32; C130 2.48 5.14 21.38; C131 3.37 4.72 22.46; C132 2.88 3.59 23.04; C133 1.59 3.30 22.45; C134 1.31 4.25 21.50; H135 2.31 6.19 21.17; H136 4.33 5.17 22.67; H137 3.35 2.99 23.81; H138 0.92 2.50 22.76; H139 0.40 4.35 20.92; C140 5.21 0.20 20.38; C141 4.70 0.85 21.48; C142 3.29 0.55 21.56; C143 2.94 -0.24 20.47; C144 4.14 -0.48 19.68; H145 6.25 0.19 20.09; H146 5.25 1.45 22.18; H147 2.64 0.78 22.39; H148 1.98 -0.71 20.29; H149 4.30 -1.51 19.35", "the path's end": "In1 4.09 0.01 17.35; In6 4.08 3.55 17.34; H125 1.07 1.95 19.09; N126 3.75 3.74 19.37; H127 4.66 3.86 19.81; H128 2.57 5.39 20.70; Mg129 2.57 2.48 20.24; C130 2.02 5.28 21.65; C131 2.93 4.82 22.73; C132 2.53 3.61 23.17; C133 1.33 3.22 22.44; C134 1.01 4.19 21.55; H135 1.55 6.26 21.84; H136 3.81 5.37 23.05; H137 3.02 3.01 23.93; H138 0.74 2.33 22.64; H139 0.14 4.22 20.90; C140 5.19 0.23 20.35; C141 4.71 0.94 21.42; C142 3.30 0.70 21.52; C143 2.91 -0.13 20.47; C144 4.09 -0.44 19.70; H145 6.23 0.16 20.05; H146 5.30 1.56 22.09; H147 2.67 0.97 22.36; H148 1.94 -0.58 20.33; H149 4.20 -1.48 19.37"}, "notes_on_the_results": {"doubts": ["As relaxed, the surface differs from the surface as it was built and described: it has gained 1 In–N bond.", "Off the path, the search met a minimum at -1.38 eV in r²SCAN+rVV10, in which bonds have already changed (Mg129–C130 parted). So there may be an easier way, and no value counts from it.", "The path starts where Mg129–C140, Mg129–C141 and Mg129–C144 parted already. No path up to there was converged, so a higher saddle may come first."]}, "run_times": ["relaxations with the learned potential PET-MAD and D3(BJ) (128 atoms): 89 s on 8 vCPUs (Intel Xeon).", "search for the step's paths with the learned potential PET-MAD and D3(BJ), 2 runs (149 atoms): 5,491 to 9,401 s each on 16 vCPUs (AMD EPYC, Intel Xeon).", "r²SCAN+rVV10 relaxation in our DFT code, with the learned potential PET-MAD choosing the steps, 10 runs (128 to 149 atoms): 100 to 550 s each on 16 vCPUs (AMD EPYC, AMD EPYC 9755, Intel Xeon).", "r²SCAN+rVV10 single point in our DFT code, with a search for lower electronic states, 13 runs (128 to 149 atoms): 362 to 759 s each on 16 vCPUs (AMD EPYC, AMD EPYC 9755, Intel Xeon).", "r²SCAN+rVV10 relaxation of a molecule in our DFT code, with the learned potential PET-MAD choosing the steps, 3 runs (11 to 21 atoms): 40 to 51 s each on 8 vCPUs (AMD EPYC, Intel Xeon).", "r²SCAN+rVV10 single point of a molecule in our DFT code, with a search for lower electronic states, 3 runs (11 to 21 atoms): 54 to 71 s each on 8 vCPUs (AMD EPYC, Intel Xeon).", "r²SCAN+rVV10 search for saddles and their ends in our DFT code, with the learned potential PET-MAD choosing the steps, 4 runs (149 atoms): 1,979 to 24,015 s each on 16 vCPUs (AMD EPYC).", "search for the lowest product with the learned potential PET-MAD and D3(BJ) (149 atoms): 784 s on 16 vCPUs (AMD EPYC).", "rev-vdW-DF2 single point of a molecule in our DFT code, with a search for lower electronic states, 3 runs (11 to 21 atoms): 33 to 50 s each on 8 vCPUs (AMD EPYC, Intel Xeon).", "RPBE single point of a molecule in our DFT code, with a search for lower electronic states, 3 runs (11 to 21 atoms): 18 to 28 s each on 8 vCPUs (AMD EPYC, Intel Xeon).", "HSE06-D3(BJ) single point of a molecule in our DFT code, with a search for lower electronic states (21 atoms): 14 s on one H200.", "HSE06-D3(BJ) single point of a molecule in our DFT code, with a search for lower electronic states, 2 runs (11 atoms): 56 to 59 s each on 8 vCPUs (Intel Xeon).", "rev-vdW-DF2 single point in our DFT code, with a search for lower electronic states, 4 runs (128 to 149 atoms): 198 to 467 s each on 16 vCPUs (AMD EPYC, AMD EPYC 9755, Intel Xeon).", "RPBE single point in our DFT code, with a search for lower electronic states, 4 runs (128 to 149 atoms): 152 to 450 s each on 16 vCPUs (AMD EPYC, AMD EPYC 9755, Intel Xeon Platinum 8488C).", "HSE06-D3(BJ) single point in our DFT code, with a search for lower electronic states, 4 runs (128 to 149 atoms): 35 to 40 s each on one H100.", "r²SCAN+rVV10 force constants by finite differences in our DFT code, 8 runs (128 to 149 atoms): 719 to 5,784 s each on 16 vCPUs (AMD EPYC, AMD EPYC 9755, Intel Xeon).", "r²SCAN+rVV10 force constants by finite differences in our DFT code, 3 runs (11 to 21 atoms): 352 to 489 s each on 8 vCPUs (AMD EPYC, Intel Xeon).", "rev-vdW-DF2 single points on 4 structures in our DFT code, with a search for lower electronic states (149 atoms): 1,418 s on 16 vCPUs (Intel Xeon).", "RPBE single points on 4 structures in our DFT code, with a search for lower electronic states (149 atoms): 1,551 s on 16 vCPUs (Intel Xeon 6975P-C).", "HSE06-D3(BJ) single points on 4 structures in our DFT code, with a search for lower electronic states (149 atoms): 142 s on one H100."]}